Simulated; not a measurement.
{"formula": "CaPt2ZnSi2", "space_group": "P-3m1", "property": "relaxed structure and formation energy", "method": {"name": "r²SCAN", "program": "our DFT code", "known_error": "On alloys and other crystals with few anions or none in our tests, it missed measured formation enthalpies by 0.05 eV per atom and volumes by 1.5% on average. Its competing phases and elements may have used any of our builds. Put on one zero, their energies agreed within 0.13 meV per atom in nine of ten, but about one magnetic run in fifty ended in another state."}, "notes": ["A learned potential took the relaxation's first steps, and DFT finished it. No distortion of lower symmetry was looked for, except any that an order of spins or orbitals brings, so the crystal may be unstable against one.", "The values with spin–orbit coupling rest on a further run, with no atom moved. All the others leave it out. In our tests on six compounds, our DFT code and VASP differed by 0.01 eV per atom on average in the coupling's effect on the formation energy.", "The hull is built from a list of measured and predicted phases of these elements, in the same method. Most of those were relaxed by a learned potential and then loosely by DFT, which in a few left the potential's cell as it was.", "In our tests the cohesive energies of 22 transition metals missed by 0.4 eV per atom on average, and a compound carries its elements' errors in proportion.", "The states at the Fermi level are averaged over about 0.1 eV.", "The formation energy is relative to fcc Ca, fcc Pt, hcp Zn and diamond Si.", "Our list of phases has no other structure of this formula, so none was compared."], "values": {"formation_energy_eV_per_atom": -0.777, "energy_above_hull_meV_per_atom": 82, "cohesive_energy_eV_per_atom": 4.82, "band_gap_eV": 0.0, "states_at_fermi_level_per_eV_per_atom": 0.28, "unenhanced_sommerfeld_coefficient_mJ_per_K2_per_mol_of_atoms": 0.65, "density_g_per_cm3": 8.71, "volume_Å3_per_atom": 17.53, "magnetic_order": "none", "formation_energy_with_spin_orbit_eV_per_atom": -0.761, "band_gap_with_spin_orbit_eV": 0.0, "states_at_fermi_level_with_spin_orbit_per_eV_per_atom": 0.29, "dimensions_of_bonding": 3, "is_polar": false, "nearest_neighbours_Å": {"Pt–Si": 2.41, "Pt–Zn": 2.73, "Ca–Si": 3.19}, "neighbours": {"Ca": "6 Si at 3.19 Å, 6 Pt at 3.27 Å and 2 Zn at 3.49 Å", "Pt": "4 Si (3 at 2.41 and 1 at 2.68 Å), 3 Zn at 2.73 Å and 3 Ca at 3.27 Å", "Zn": "6 Pt at 2.73 Å, 6 Si at 2.78 Å and 2 Ca at 3.49 Å", "Si": "4 Pt (3 at 2.41 and 1 at 2.68 Å), 3 Zn at 2.78 Å and 3 Ca at 3.19 Å"}, "shortest_distances_of_other_pairs_Å": {"Pt–Pt": 3.51, "Si–Si": 3.69}, "lowest_mixture_of_other_formulas": [{"formula": "CaPt2Si2", "space_group": "P4/nmm", "share_of_atoms": 0.417, "formation_energy_eV_per_atom": -1.013, "structure_is_by_analogy": true}, {"formula": "Ca2Pt3ZnSi4", "space_group": "P-4m2", "share_of_atoms": 0.417, "formation_energy_eV_per_atom": -0.872, "structure_is_from": "Alexandria"}, {"formula": "PtZn3", "space_group": "I4/mmm", "share_of_atoms": 0.167, "formation_energy_eV_per_atom": -0.441, "structure_is_from": "the Materials Project"}], "energy_above_that_mixture_meV_per_atom": 82}, "structure": {"cell": {"a": 4.171, "c": 6.981}, "sites": [["Ca", "1a", 0, 0, 0], ["Pt", "2d", "1/3", "2/3", 0.3171], ["Zn", "1b", 0, 0, 0.5], ["Si", "2d", "1/3", "2/3", 0.7004]], "relaxed_in": "r²SCAN", "before_relaxation": {"source": "a calculated one from the Alexandria database", "space_group": "P-3m1", "cell": {"a": 4.205, "c": 6.976}, "sites": [["Ca", "1a", 0, 0, 0], ["Pt", "2d", "1/3", "2/3", 0.3139], ["Zn", "1b", 0, 0, 0.5], ["Si", "2d", "1/3", "2/3", 0.7023]]}}, "notes_on_the_results": {"notes": ["No lower state came from starting with parallel spins."]}, "run_times": {"relaxation_and_ground_state": ["The learned potential PET-MAD, first guess at the structure, which DFT may not use (6 atoms): 24 s on 4 vCPUs (AMD EPYC).", "Our DFT code, r²SCAN single point, 5 runs (6 atoms): from 7 s (375 k-points, light settings) to 13 s (972 k-points) on 4 vCPUs (AMD EPYC), summing to 49 s.", "Our DFT code, r²SCAN relaxation (6 atoms, 450 k-points, 5 steps): 18 s on 4 vCPUs (AMD EPYC).", "Our DFT code, r²SCAN relaxation (6 atoms, 972 k-points, 5 steps): 10 s on 16 vCPUs (AMD EPYC).", "Our DFT code, r²SCAN single point with band energies (6 atoms, 450 k-points, bands at 231 k-points): 22 s on 4 vCPUs (AMD EPYC).", "Our DFT code, r²SCAN single point with density of states (6 atoms, 240 k-points, 1,920-point k-mesh for the density of states): 12 s on 4 vCPUs (AMD EPYC).", "Our DFT code, r²SCAN+SOC single point with density of states (6 atoms, 240 k-points, 1,920-point k-mesh for the density of states): 20 s on 16 vCPUs (AMD EPYC).", "Together these used 16 vCPU-minutes."]}}